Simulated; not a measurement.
{"formula": "Sr2AgAs2", "space_group": "C2/m", "property": "Bader charges", "method": {"name": "r²SCAN+rVV10, with Bader's analysis of the density", "program": "our DFT code", "known_error": "In our tests on over 100 crystals, our DFT code's and VASP's mean charges of an element differed by 0.01 e in the median, and by about 0.3 e at most, in perchlorates, where our DFT code's match a calculation with all the electrons."}, "notes": ["Sites are numbered by element in the order of the structure's list, and are given only where an element's atoms differ by 0.05 e or more.", "A Bader charge is not an oxidation state: in a salt it's usually smaller, and in an alloy it also counts how the atoms share the space.", "Our own script averages the atoms' charges, and gives any maximum of the density on a bond between two like atoms of a non-metal or metalloid to those atoms.", "Electrons between the atoms, as in an electride, count as an atom's unless the density has a maximum there."], "caution": "The crystal's structure or ground state is in some doubt; see the notes after the results.", "values": {"mean_charges_e": {"Sr": 1.41, "Ag": -0.31, "As": -1.26}, "charges_of_unlike_sites_e": {"As1": -0.89, "As2": -1.63}, "mean_basin_volumes_Å3": {"Sr": 20.0, "Ag": 24.5, "As": 33.7}}, "structure": {"cell": {"a": 11.603, "b": 4.43, "c": 11.113, "beta": 112.39}, "sites": [["Sr", "4i", 0.0859, 0, 0.4076], ["Sr", "4i", 0.3063, 0, 0.8504], ["Ag", "4i", 0.4197, 0, 0.1823], ["As", "4i", 0.0522, 0, 0.9208], ["As", "4i", 0.3338, 0, 0.3635]], "relaxed_in": "r²SCAN+rVV10", "starting_structure": "a calculated one from the Alexandria database"}, "ground_state": {"method": "r²SCAN+rVV10", "program": "our DFT code", "energy_above_hull_meV_per_atom": 87, "magnetic_order": "none"}, "notes_on_the_results": {"notes": ["The remaining notes are on the crystal's structure and ground state.", "The ground state's bands, in r²SCAN+rVV10, touch or overlap only slightly, and that functional can close a real gap."]}, "run_times": {"this_property": ["Our DFT code, r²SCAN+rVV10 single point with Bader charges (10 atoms, 400 k-points): 16 s on 16 vCPUs (AMD EPYC)."]}}